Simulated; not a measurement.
{"formula": "FeRh4Cu", "space_group": "P4/mmm", "property": "electric field gradients and quadrupole couplings", "method": {"name": "r²SCAN", "program": "dft", "known_error": "In our tests on 74 crystals, none a known magnet or with a U, 83 quadrupole couplings lay typically 10% from the measured ones, but small ones can be far off, and in four salts with nearly degenerate d orbitals Fe's Mössbauer splittings were mostly 1.6 to 3 times too large."}, "notes": ["The gradients are for atoms at rest. Vzz is the tensor's principal value of largest size. A coupling is the size of eQVzz/h, for the isotope's tabulated quadrupole moment Q (Stone, IAEA, INDC(NDS)-0833, 2021). A site's number counts its element's sites in the structure's order.", "The gradients are those of the magnetic state, whose order, uneven filling of the orbitals or slight distortion can give a site a gradient or an asymmetry that the structure's symmetry forbids. Where it makes a site's atoms differ, the largest is given. An NQR line leaves out the hyperfine field of that order, which would split it.", "The remaining notes are on the crystal's structure and ground state.", "r²SCAN puts the magnetic metals Cr, Fe and Co too low in energy beside many of their compounds, so one that has been made can seem unstable, most of all where that element is among its competing phases.", "r²SCAN can give a metal moments that are too large, or that the real one lacks, and can choose the wrong order."], "caution": "Some of these results are doubtful; see the notes after them.", "structure": {"cell": {"a": 2.7, "c": 10.848}, "sites": [["Fe", "1a", 0, 0, 0], ["Rh", "2g", 0, 0, 0.3363], ["Rh", "2h", 0.5, 0.5, 0.1625], ["Cu", "1d", 0.5, 0.5, 0.5]], "relaxed_in": "r²SCAN", "starting_structure": "a calculated one from the Alexandria database"}, "values": {"sites": {"Fe": {"Vzz_1e21_V_per_m2": -2.65, "asymmetry": 0.0}, "Rh1": {"Vzz_1e21_V_per_m2": -0.91, "asymmetry": 0.0}, "Rh2": {"Vzz_1e21_V_per_m2": 0.3, "asymmetry": 0.0}, "Cu": {"Vzz_1e21_V_per_m2": 0.41, "asymmetry": 0.0, "Vzz_axis": "along c", "isotope": "63Cu", "quadrupole_coupling_size_MHz": 2.2, "highest_NQR_line_MHz": 1.1}}}, "ground_state": {"method": "r²SCAN", "program": "dft", "energy_above_hull_meV_per_atom": 101, "magnetic_order": "antiferromagnetic"}, "notes_on_the_results": {"notes": ["By Löwdin's projections, Cu's d orbitals hold 9.68 electrons, and dxy + dx²−y² − (dxz + dyz)/2 − dz² is +0.04, with z along the axis of Vzz. These counts move charge from anions to cations, so they compare only between sites with like neighbours, and to about 0.03 electron. A positive imbalance makes Vzz more positive, but uneven p orbitals, which aren't counted, often outweigh it.", "At Fe, Rh1 and Rh2, a coarser mesh of k-points may change the gradient by up to a quarter, or by 0.04 × 10²¹ V/m² where it is small."]}, "run_times": {"this_property": ["r²SCAN single point with electric field gradients, 2 runs (12 atoms, spin-polarised): 67 s (588 k-points) and 76 s (1,152 k-points) on 16 vCPUs (Intel Xeon).", "r²SCAN single point (12 atoms, 784 k-points, spin-polarised): 71 s on 16 vCPUs (Intel Xeon).", "Together these used 57 vCPU-minutes."]}}